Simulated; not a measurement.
{"formula": "C4H13GaN2", "space_group": "P-1", "property": "relaxed structure and formation energy", "method": {"name": "r²SCAN+rVV10", "program": "dft", "known_error": "On molecular and organic crystals with hydrogen in our tests, none with a Hubbard U, it put 14 formation energies 0.1 eV per atom below their measured enthalpies, and made volumes 5% too small, on average. Its competing phases and elements may have used any of our builds. Put on one zero, their energies agreed within 0.13 meV per atom in nine of ten, but about one magnetic run in fifty ended in another state."}, "notes": ["The hull is built from a list of measured and predicted phases of these elements, in the same method. Most of those were relaxed by a learned potential and then loosely by DFT, which in a few left the potential's cell as it was.", "The formation energy leaves out zero-point energy, which matters with so much hydrogen, and in our tests those of compounds rich in N–H bonds lay 0.06 to 0.19 eV per atom below their measured enthalpies.", "The cohesive energy is relative to free atoms, and not to free molecules.", "An organic compound can lie far above the hull and still keep, since its bonds change only over high barriers.", "The groups are judged by their atoms' distances, and leave out bonds to metals.", "A label such as N1 counts that element's sites, in the structure's order.", "Another structure of this formula may hold other molecules, as an isomer does, and then isn't a form of the same compound.", "In a crystal of molecules, the gap in r²SCAN+rVV10 was typically 35 to 45% narrower than by G₀W₀ in our tests."], "values": {"formation_energy_eV_per_atom": -0.132, "energy_above_hull_meV_per_atom": 174, "cohesive_energy_eV_per_atom": 3.82, "band_gap_eV": 4.39, "gap_is_direct": true, "least_direct_gap_eV": 4.39, "density_g_per_cm3": 1.52, "volume_Å3_per_atom": 8.68, "magnetic_order": "none", "covalent_groups_of_non_metals_per_formula_unit": {"C2H7N2": 1, "CH3": 2}, "dimensions_of_bonding": 0, "is_polar": false, "nearest_neighbours_Å": {"N–H": 1.03, "H–C": 1.09, "N–N": 1.44, "Ga–C": 1.96}, "neighbours": {"N1": "1 N at 1.44 Å and 2 C at 1.46 Å", "N2": "1 H at 1.03 Å, 1 N at 1.44 Å and 2 Ga at 2.02 Å", "H1, H2, H3, H4, H5, H6, H8, H9, H10, H11, H12 and H13": "1 C at 1.09 to 1.11 Å", "H7": "1 N at 1.03 Å", "Ga": "2 C at 1.96 and 1.97 Å and 2 N at 2.02 Å [GaC₂N₂, with angles of 87 to 131°]", "C1 and C3": "3 H at 1.09 Å and 1 Ga at 1.96 to 1.97 Å", "C2 and C4": "3 H at 1.09 to 1.11 Å and 1 N at 1.46 Å"}, "shortest_distances_of_other_pairs_Å": {"Ga–Ga": 2.93}, "lowest_mixture_of_other_formulas": [{"formula": "CH4", "space_group": "I-43m", "share_of_atoms": 0.625, "formation_energy_eV_per_atom": -0.258, "structure_is_from": "the Materials Project"}, {"formula": "NH3", "space_group": "P2_13", "share_of_atoms": 0.2, "formation_energy_eV_per_atom": -0.365, "structure_is_from": "the Materials Project"}, {"formula": "GaN", "space_group": "P6_3mc", "share_of_atoms": 0.1, "formation_energy_eV_per_atom": -0.713, "structure_is_from": "the Materials Project"}, {"formula": "C", "share_of_atoms": 0.075}], "energy_above_that_mixture_meV_per_atom": 174}, "measured": ["Measured at 213 K: a = 6.744 Å, b = 8.202 Å, c = 8.285 Å, α = 114.05°, β = 95.80° and γ = 107.41° (Hecht, Acta Crystallographica E, 2004; COD 2204129). The relaxed volume is 10.1% smaller. In the measured cell, the relaxed fractional coordinates put every atom but H within 0.18 Å of its measured place, and every H within 0.34 Å. A measured place of H is often rough, above all where it was found with X-rays, which hardly see H and put it too near the atom that it is bonded to.", "Measured: volume 9.65 Å³/atom (213 K, diffraction)."], "structure": {"cell": {"a": 6.48, "b": 7.774, "c": 8.055, "alpha": 113.5, "beta": 95.97, "gamma": 105.91}, "sites": [["N", "2i", 0.1262, 0.0295, 0.3298], ["N", "2i", 0.1514, 0.0366, 0.1568], ["H", "2i", 0.099, 0.7292, 0.2356], ["H", "2i", 0.1544, 0.6466, 0.6287], ["H", "2i", 0.2005, 0.4924, 0.9993], ["H", "2i", 0.1966, 0.3384, 0.4746], ["H", "2i", 0.1939, 0.8791, 0.4802], ["H", "2i", 0.2393, 0.2186, 0.6152], ["H", "2i", 0.3177, 0.0811, 0.1616], ["H", "2i", 0.3293, 0.695, 0.8374], ["H", "2i", 0.3176, 0.895, 0.7864], ["H", "2i", 0.3364, 0.3169, 0.9559], ["H", "2i", 0.3753, 0.4983, 0.1857], ["H", "2i", 0.3761, 0.9003, 0.3318], ["H", "2i", 0.4335, 0.2651, 0.4822], ["Ga", "2i", 0.0115, 0.2089, 0.0871], ["C", "2i", 0.2195, 0.7506, 0.7766], ["C", "2i", 0.2037, 0.8761, 0.3447], ["C", "2i", 0.2528, 0.3988, 0.0534], ["C", "2i", 0.2566, 0.2236, 0.4838]], "relaxed_in": "r²SCAN+rVV10", "before_relaxation": {"source": "a measured one from the Crystallography Open Database", "space_group": "P-1", "cell": {"a": 6.744, "b": 8.202, "c": 8.285, "alpha": 114.05, "beta": 95.8, "gamma": 107.41}, "sites": [["N", "2i", 0.1256, 0.0353, 0.3241], ["N", "2i", 0.1471, 0.0401, 0.1533], ["H", "2i", 0.114, 0.761, 0.231], ["H", "2i", 0.1311, 0.6537, 0.6555], ["H", "2i", 0.1895, 0.447, 0.9908], ["H", "2i", 0.201, 0.328, 0.466], ["H", "2i", 0.209, 0.896, 0.46], ["H", "2i", 0.256, 0.229, 0.595], ["H", "2i", 0.284, 0.075, 0.154], ["H", "2i", 0.284, 0.6943, 0.837], ["H", "2i", 0.2977, 0.8649, 0.7889], ["H", "2i", 0.3327, 0.3231, 0.9815], ["H", "2i", 0.3422, 0.4872, 0.1723], ["H", "2i", 0.37, 0.924, 0.328], ["H", "2i", 0.41, 0.264, 0.471], ["Ga", "2i", 0.0155, 0.201, 0.084], ["C", "2i", 0.2019, 0.7463, 0.7824], ["C", "2i", 0.2082, 0.8946, 0.3388], ["C", "2i", 0.2496, 0.3883, 0.0533], ["C", "2i", 0.2546, 0.2251, 0.4742]]}}, "notes_on_the_results": {"notes": ["DFT reaches this structure both by itself and after a learned potential has taken the relaxation's first steps. No distortion of lower symmetry was looked for, except any that an order of spins or orbitals brings, so the crystal may be unstable against one.", "Its volume ends 10% smaller than in the measured structure from which it began. The calculation leaves out thermal and zero-point expansion.", "The strongest bonds, judged by their lengths, form separate Ga₂C₈N₄H₂₆ groups, and the shortest contact between those is H–H at 2.30 Å. Between atoms other than H it is C–C at 3.44 Å.", "The formation energy is relative to N₂ molecules, H₂ molecules, α-Ga and graphite.", "Another structure of this formula, one from the Materials Project in space group P-1 too but with its atoms arranged differently, lies 15 meV per atom below the crystal. That structure has a formation energy of −0.146 eV per atom and 8.2 Å³ per atom, and is listed with 40 atoms in its primitive cell. On its own mesh of k-points, that structure's gap is 3.9 eV in r²SCAN+rVV10.", "No moments survive from a start with parallel spins.", "The band gap is direct, at Γ."]}, "run_times": {"relaxation_and_ground_state": ["The learned potential PET-MAD, first guess at the structure, which DFT may not use (40 atoms): 19 s on 4 vCPUs (Intel Xeon).", "r²SCAN+rVV10 single point, 2 runs (40 atoms, 36 k-points, spin-polarised): 9 to 16 s each on 16 vCPUs.", "r²SCAN+rVV10 relaxation, 4 runs (40 atoms): from 9 s (3×3×3 k-mesh, 8 steps) to 19 s (36 k-points, 11 steps) on 16 vCPUs (AMD EPYC), summing to 59 s.", "r²SCAN+rVV10 single point with band energies, 2 runs (40 atoms, 36 k-points): 4 s (bands at 7 k-points) and 7 s (bands at 144 k-points) on 16 vCPUs (AMD EPYC).", "Together these used 27 vCPU-minutes."]}}